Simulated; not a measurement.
{"material": "amorphous Al₅₉Hf₄₁ oxide", "family": "amorphous high-κ oxides", "design": {"base": "Hf", "second": "Al", "second_percent": 59, "third": null, "third_percent": 0, "fourth": null, "fourth_percent": 0, "nitrogen": 0}, "nominal_atomic_percent": {"Al": 21.81, "Hf": 15.16, "O": 63.03}, "method": "One cell of this glass, which learned potentials quenched from the melt and DFT then relaxed. One cell's values scatter about the glass's. Springs kept the hot anions from pairing. So fast a quench leaves more disorder than a real glass has, and the composition may really crystallise or unmix. VASP then calculated the cells in r²SCAN+rVV10 at one k-point, without spin. A cell counts as relaxed if no force is over 0.15 eV/Å. A learned potential proposes how the ions follow a strain or a field, and directions in which it slides are pinned. That can leave one cell's modulus a fifth too high. The moduli are Voigt's averages, an upper bound. Neighbours are counted within 1.32 times the cation's usual distance to its three nearest anions, and their means are over the cations. The mean bond length averages each kind of bond's median. The formation energy is from the elements' crystals and molecules, whose runs had their own cutoff and k-meshes, with no correction. The electrons' responses are plain r²SCAN's. The spectrum is of independent electrons on a finer mesh, with the empty bands raised by HSE06's shift. Tauc's line is fitted where α is 30,000 to 200,000 per cm, and no gap is given where it ends well below the cells' lowest transitions. The index is at 633 nm, from ε∞ in a finite field, with that spectrum's dispersion.", "check_against_measurements": {"summary": "Against measurements on dense films and bulk glasses of oxides and oxynitrides, this method's mean error, and its root-mean-square error in a change, were: density 1% low and 5% (45 cases); Young's modulus 18% low and 21% (29 cases); index 1% high and 3% (34 cases); dielectric constant κ 3% low and 37% (76 cases); Tauc gap 13% low and 23% (31 cases, and 1 with no value). Over amorphous materials of all sorts, they were 1% high and 2% for 50 bond lengths, and 1% high and 13% for 53 coordination numbers. No formation energy or thermal conductivity was compared.", "properties": {"density": {"bar": "met", "least_change_taken_as_resolved": "12%"}, "Young's modulus": {"bar": "missed, with an error in a change of 21% (23% among films), against a bar of 11% and 64% for predicting no change", "least_change_taken_as_resolved": "26%"}, "refractive index": {"bar": "missed, with an error in a change of 4.1% among films, against a bar of 3.5% and 19% for predicting no change", "least_change_taken_as_resolved": "7%"}, "dielectric constant κ": {"bar": "missed, with an error in a change of 37% (45% among films), against a bar of 15% and 90% for predicting no change", "least_change_taken_as_resolved": "57%"}, "Tauc gap": {"bar": "missed, with an error in a change of 23%, against a bar of 9% and 39% for predicting no change", "least_change_taken_as_resolved": "26%"}, "mean bond length": {"bar": "missed, with an error in a change of 2.7% among films, against a bar of 2% and 22% for predicting no change", "least_change_taken_as_resolved": "4%"}, "mean coordination number": {"bar": "missed, with an error in a change of 13% (15% among films), against a bar of 10% and 69% for predicting no change", "least_change_taken_as_resolved": "17%"}}}, "atoms_in_the_cell": {"Al": 22, "Hf": 15, "O": 63}, "density_g_per_cm3": 6.188, "youngs_modulus_gpa": 179.596, "mean_coordination": 5.459, "mean_bond_length_angstrom": 1.961, "formation_energy_ev_per_atom": -3.451, "static_dielectric_constant": 12.177, "refractive_index": 1.867, "tauc_gap_ev": 5.795, "bulk_modulus_gpa": 141.526, "shear_modulus_gpa": 69.692, "electronic_dielectric_constant": 3.41, "hse06_gap_between_levels_at_gamma_ev": 5.577, "failures": [], "structure_from_the_learned_potential": {"cubic_cell_side_angstrom": 10.472, "positions_angstrom": {"Al": [[7.625, 8.977, 6.672], [8.046, 2.166, 0.07], [1.759, 7.315, 3.643], [9.16, 2.511, 3.035], [9.707, 0.701, 5.542], [3.161, 3.26, 1.082], [2.709, 0.936, 9.082], [1.409, 1.46, 3.062], [5.815, 3.743, 7.964], [6.956, 9.881, 1.554], [4.488, 8.804, 2.216], [0.082, 1.096, 0.259], [10.078, 5.526, 4.069], [10.385, 7.941, 6.564], [6.112, 4.332, 0.318], [6.357, 10.43, 4.479], [8.557, 5.156, 10.373], [10.32, 2.072, 7.98], [4.656, 5.39, 4.154], [3.089, 5.035, 6.791], [0.74, 4.523, 1.785], [8.224, 3.405, 5.719]], "Hf": [[6.349, 7.058, 9.52], [4.524, 8.062, 5.346], [2.814, 8.102, 8.682], [8.29, 6.023, 7.055], [5.821, 2.664, 3.184], [8.467, 9.836, 9.316], [6.907, 6.6, 2.731], [3.335, 2.522, 5.637], [1.996, 10.035, 6.051], [5.153, 1.244, 0.192], [1.193, 8.993, 0.924], [5.273, 0.418, 7.386], [0.79, 5.415, 9.073], [9.296, 8.466, 3.934], [3.4, 6.337, 1.052]], "O": [[2.189, 9.727, 9.706], [3.14, 1.084, 7.214], [9.887, 4.075, 2.972], [8.819, 6.562, 3.31], [3.441, 2.238, 10.106], [2.389, 1.049, 4.498], [0.128, 3.798, 8.317], [7.766, 2.789, 4.112], [7.251, 0.578, 0.21], [10.245, 6.433, 7.586], [2.862, 8.302, 1.885], [4.315, 3.61, 4.264], [7.157, 5.737, 0.824], [5.709, 5.024, 9.182], [9.02, 2.093, 6.523], [6.735, 0.731, 2.903], [4.483, 4.575, 1.021], [3.827, 9.074, 7.049], [5.893, 6.814, 4.45], [7.121, 4.255, 6.855], [0.397, 7.004, 4.939], [4.984, 9.343, 3.776], [7.065, 10.228, 7.917], [3.424, 6.239, 3.155], [7.649, 8.708, 2.695], [9.213, 8.972, 7.687], [8.169, 10.176, 5.109], [9.16, 4.882, 5.5], [4.423, 0.059, 9.17], [2.504, 5.992, 8.129], [0.593, 0.902, 6.779], [8.267, 6.232, 9.074], [7.313, 8.578, 10.43], [2.634, 8.521, 4.707], [4.322, 7.308, 9.795], [8.555, 7.642, 5.775], [2.042, 3.924, 5.914], [3.936, 6.109, 5.724], [9.352, 2.038, 1.303], [9.958, 9.822, 0.216], [6.027, 9.355, 5.928], [1.395, 8.536, 7.307], [6.714, 7.436, 7.575], [7.81, 3.717, 9.836], [1.736, 3.015, 2.213], [1.074, 1.577, 9.341], [9.15, 1.386, 9.282], [6.137, 4.744, 3.136], [1.283, 0.52, 1.561], [0.076, 9.498, 5.305], [2.116, 4.741, 0.481], [10.238, 1.396, 3.887], [5.411, 1.343, 5.346], [4.293, 3.749, 7.096], [1.614, 7.258, 10.264], [1.004, 5.892, 2.844], [4.276, 2.029, 1.971], [6.505, 2.778, 1.123], [0.436, 8.481, 2.743], [5.199, 9.948, 1.159], [10.168, 5.12, 0.403], [5.851, 2.092, 8.604], [5.301, 7.319, 1.668]]}}, "structure_relaxed_by_dft": {"cubic_cell_side_angstrom": 10.472, "positions_angstrom": {"Al": [[7.625, 8.975, 6.683], [8.038, 2.161, 0.065], [1.76, 7.325, 3.641], [9.161, 2.514, 3.033], [9.708, 0.706, 5.54], [3.16, 3.261, 1.075], [2.7, 0.938, 9.08], [1.416, 1.461, 3.058], [5.812, 3.738, 7.97], [6.952, 9.879, 1.551], [4.488, 8.797, 2.209], [0.08, 1.093, 0.262], [10.088, 5.531, 4.074], [10.387, 7.948, 6.57], [6.111, 4.332, 0.33], [6.357, 10.423, 4.477], [8.562, 5.151, 10.376], [10.314, 2.071, 7.978], [4.669, 5.386, 4.147], [3.089, 5.037, 6.794], [0.741, 4.531, 1.782], [8.221, 3.41, 5.72]], "Hf": [[6.349, 7.049, 9.539], [4.532, 8.049, 5.339], [2.823, 8.118, 8.679], [8.281, 6.024, 7.055], [5.82, 2.672, 3.173], [8.464, 9.838, 9.319], [6.918, 6.606, 2.725], [3.329, 2.525, 5.643], [2.002, 10.038, 6.044], [5.145, 1.239, 0.185], [1.185, 8.983, 0.921], [5.271, 0.405, 7.377], [0.787, 5.427, 9.065], [9.297, 8.471, 3.942], [3.393, 6.34, 1.044]], "O": [[2.174, 9.731, 9.702], [3.129, 1.077, 7.216], [9.886, 4.083, 2.969], [8.826, 6.567, 3.318], [3.432, 2.238, 10.1], [2.394, 1.049, 4.49], [0.121, 3.798, 8.32], [7.766, 2.79, 4.111], [7.246, 0.575, 0.208], [10.237, 6.446, 7.589], [2.861, 8.307, 1.876], [4.326, 3.609, 4.269], [7.164, 5.735, 0.827], [5.711, 5.019, 9.189], [9.011, 2.091, 6.523], [6.728, 0.733, 2.901], [4.481, 4.576, 1.023], [3.84, 9.073, 7.045], [5.91, 6.803, 4.446], [7.113, 4.252, 6.853], [0.395, 7.015, 4.94], [4.996, 9.328, 3.77], [7.05, 10.209, 7.934], [3.447, 6.265, 3.16], [7.649, 8.713, 2.697], [9.22, 8.987, 7.681], [8.172, 10.18, 5.105], [9.164, 4.886, 5.504], [4.408, 0.053, 9.168], [2.504, 5.994, 8.129], [0.595, 0.913, 6.771], [8.264, 6.221, 9.073], [7.32, 8.575, 10.449], [2.64, 8.519, 4.706], [4.318, 7.296, 9.793], [8.551, 7.645, 5.779], [2.038, 3.936, 5.906], [3.952, 6.098, 5.728], [9.347, 2.031, 1.302], [9.951, 9.82, 0.224], [6.035, 9.343, 5.924], [1.404, 8.534, 7.305], [6.708, 7.435, 7.586], [7.81, 3.716, 9.843], [1.735, 3.02, 2.214], [1.061, 1.571, 9.338], [9.137, 1.381, 9.275], [6.142, 4.741, 3.116], [1.29, 0.519, 1.558], [0.081, 9.501, 5.308], [2.117, 4.738, 0.48], [10.244, 1.399, 3.884], [5.395, 1.328, 5.375], [4.283, 3.743, 7.106], [1.618, 7.256, 10.263], [1.016, 5.898, 2.844], [4.271, 2.031, 1.965], [6.503, 2.771, 1.12], [0.44, 8.486, 2.746], [5.194, 9.947, 1.159], [10.173, 5.14, 0.406], [5.851, 2.085, 8.61], [5.308, 7.318, 1.653]]}}, "run_times": ["melt and quench on the learned potential PET-MAD-S 1.6, 4 runs (100 atoms): 6,745 to 7,017 s each on 4 vCPUs (AMD EPYC).", "r²SCAN+rVV10 relaxation in VASP, 6 runs (100 to 103 atoms): 227 to 526 s each on 16 vCPUs (AMD EPYC, Intel Xeon).", "r²SCAN response to a field in VASP, 4 runs (100 to 103 atoms): 585 to 1,465 s each on 16 vCPUs (AMD EPYC, Intel Xeon).", "r²SCAN+rVV10 force constants in VASP, 4 runs (100 to 103 atoms): 423 to 806 s each on 16 vCPUs (AMD EPYC, Intel Xeon).", "r²SCAN+rVV10 elastic constants in VASP, 6 runs (100 to 103 atoms): 654 to 1,284 s each on 16 vCPUs (AMD EPYC, Intel Xeon).", "HSE06 levels in VASP, 4 runs (100 to 103 atoms): 117 to 216 s each on 16 vCPUs (AMD EPYC, Intel Xeon).", "r²SCAN optical spectrum in VASP, 4 runs (100 to 103 atoms): 403 to 1,046 s each on 16 vCPUs (AMD EPYC).", "melt and quench on the learned potential PET-MAD-S 1.6 (with VASP's single points, to correct its pressure), 2 runs (100 to 103 atoms): 5,061 to 6,889 s each on 4 vCPUs (AMD EPYC, Intel Xeon)."]}